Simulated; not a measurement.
{"formula": "NaNiF4", "space_group": "P2_1/c", "property": "band gap", "method": {"name": "HSE06, without phonons or spin–orbit coupling", "program": "dft", "known_error": "In our tests on 44 magnetic insulators of 3d metals, HSE06 missed the measured gap, mostly an edge of absorption, by 0.7 eV on average, and was usually too wide."}, "notes": ["The least direct gap is taken within one spin.", "Excitations within a partly filled d shell can absorb light far below this gap.", "Coordinates of k are in the reciprocal axes of the conventional cell.", "The remaining notes are on the crystal's structure and ground state.", "r²SCAN+U can choose the wrong magnetic order, or give one to a crystal that really has none."], "caution": "The crystal's structure or ground state is in some doubt; see the notes after the results.", "values": {"band_gap_eV": 3.24, "gap_type": "indirect, but nearly direct", "valence_top_at": "Γ", "conduction_bottom_at": "zone-boundary point k = (0.5, 0, 0)", "least_direct_gap_eV": 3.26, "least_direct_gap_at": "Γ", "sizes_of_the_largest_moments_within_atomic_spheres_μB": {"Ni": 0.9}}, "structure": {"cell": {"a": 5.648, "b": 4.817, "c": 5.487, "beta": 106.75}, "sites": [["Na", "2a", 0, 0, 0], ["Ni", "2d", 0.5, 0, 0.5], ["F", "4e", 0.1934, 0.136, 0.4011], ["F", "4e", 0.3895, 0.7218, 0.6681]], "relaxed_in": "r²SCAN+U (U = 2.4 eV on Ni)", "starting_structure": "a calculated one, made by putting other elements into a structure from the Materials Project or the Crystallography Open Database and relaxing it with the learned potential PET-OMat"}, "ground_state": {"method": "r²SCAN+U", "program": "dft", "energy_above_hull_meV_per_atom": 14, "band_gap_eV": 1.54, "magnetic_order": "ferromagnetic", "kind_of_order_is_decided_in_this_method": false}, "notes_on_the_results": {"notes": ["Both edges belong to the majority spin.", "The remaining notes are on the crystal's structure and ground state.", "The magnetic order is undecided, since the lowest states are too close to rank with confidence."]}, "run_times": {"this_property": ["HSE06 single point with band energies (12 atoms, 75 k-points, bands at 8 k-points, spin-polarised): 34 s on 16 vCPUs (Intel Xeon)."]}}